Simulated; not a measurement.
{"formula": "Ba8Au2P", "space_group": "C2/m", "property": "magnetic ground state among collinear orders", "method": {"name": "r²SCAN", "program": "dft", "known_error": "On metals with no moment on V to Ni or in an f shell in our tests, it told rightly whether a magnet has a net moment or is an antiferromagnet in 4 of 7, gave moments to 7 of 18 that have no magnetic order, and made weak magnets' moments several times too large. Its competing phases and elements may have used any of our builds. Put on one zero, their energies agreed within 0.13 meV per atom in nine of ten, but about one magnetic run in fifty ended in another state."}, "notes": ["The moments are spins alone, and a site's is that within a sphere whose radius is about 0.4 of its atom's shortest bond.", "A label such as Ba1 counts that element's sites, in the structure's order.", "The values with spin–orbit coupling rest on a further run, with no atom moved and the spins started along c. All the others leave it out.", "The polarisation is averaged over about 0.1 eV."], "caution": "Some of these results are doubtful; see the notes after them.", "values": {"magnetic_order": "ferromagnetic", "kind_of_order_is_decided_in_this_method": false, "net_moment_μB_per_formula_unit": 1.01, "magnetisation_T": 0.021, "site_moments_μB": {"Ba1": 0.03}, "spin_polarisation_at_fermi_level_percent": 17, "with_spin_orbit": {"net_spin_moment_μB_per_formula_unit": 0.92}, "without_it_on_the_same_k_points": {"net_spin_moment_μB_per_formula_unit": 0.93}, "list_of_orders": [{"order": "parallel spins", "energy_meV_per_magnetic_atom": 0}, {"order": "no moments", "energy_meV_per_magnetic_atom": 15.2}]}, "structure": {"cell": {"a": 13.951, "b": 10.352, "c": 8.027, "beta": 107.23}, "sites": [["Ba", "4i", 0.1428, 0, 0.7666], ["Ba", "4i", 0.4287, 0, 0.2441], ["Ba", "8j", 0.1402, 0.2035, 0.2565], ["Au", "4i", 0.312, 0, 0.5387], ["P", "2a", 0, 0, 0]], "relaxed_in": "r²SCAN", "starting_structure": "a calculated one from the Alexandria database"}, "ground_state": {"method": "r²SCAN", "program": "dft", "energy_above_hull_meV_per_atom": 54}, "notes_on_the_results": {"notes": ["By their coarse meshes of k-points, the list's energies can be several meV off.", "The magnetic order is undecided, since the lowest states are too close to rank with confidence. One of them has a net moment of 0.5 μB per formula unit, and the values are for another. DFT often gives a metal weak moments that the real one lacks, so this one's may not be real.", "This is the lowest state found from eight collinear starts. The list's distances and energies, per magnetic atom, are from rougher runs with fewer k-points, on the structure relaxed from parallel spins. With the two compared states relaxed and with the full k-points, the best other state lies 13.5 meV per magnetic atom higher. Most of the moment lies outside the spheres of the atoms that count as magnetic, so these energies aren't couplings between those atoms' spins. One rougher run, whose opposed spins are slight within the atomic spheres, ended 5.7 meV per magnetic atom above parallel spins, and isn't counted among the other states. So parallel spins may lead by less or not at all. The atoms that count as magnetic here are 3/4 of the Ba."]}}